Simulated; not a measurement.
{"formula": "NiMoO4·H2O", "space_group": "C2/c", "property": "magnetic ordering temperature, exchange couplings and magnons", "method": {"name": "r²SCAN+U (U = 2.4 eV on Ni and 2.7 eV on Mo) fit to collinear orders' energies, with a classical Monte Carlo", "program": "The DFT code and UppASD 6.0.2", "known_error": "On oxides and fluorides with a U it was mostly too low, and came within a quarter of the measured ordering temperature for 7 of 9 in our first test but only 1 of 11 in a second, where it gave 0.1 to 2 times the measured one, and it was far too high for a ferromagnetic iodide."}, "notes": ["These values belong to the calculated collinear order, which may well not be the real one, and another order would have others.", "The couplings are from the energies of collinear orders, with the relaxed crystal held. 16 runs were made, in cells of up to 36 atoms. The k-meshes have 24 to 48 points.", "The model leaves out anisotropy, which can hold a collinear order against a small gain.", "The Curie–Weiss temperature is much rougher than an ordering temperature, and can have the wrong sign where couplings compete.", "A coupling's neighbours are the number of such pairs that an atom of its first site has, on average.", "With the same couplings, quantum spins S would have mean-field and Curie–Weiss temperatures (S + 1)/S times as large as these classical ones.", "With a U the couplings and magnons may still be too strong. Classical spins order too low, which can hide that in the temperature.", "The remaining notes are on the crystal's structure and ground state.", "In our tests on oxides of divalent Mn or Ni, the gap in r²SCAN with a U was mostly too narrow, by up to 1.8 eV.", "r²SCAN+U can choose the wrong magnetic order, or give one to a crystal that really has none."], "caution": "Some of these results are doubtful; see the notes after them.", "values": {"neel_temperature_K": null, "mean_field_temperature_K": null, "curie_weiss_temperature_K": -45, "model_keeps_the_order": false, "magnon_bandwidth_meV": null, "mean_spins_with_what_they_induce_μB": {"Ni": 2.0}, "chief_couplings": [{"pair": "Ni–Ni", "distance_Å": 3.89, "neighbours": 2, "spins": "opposed", "J_meV": -3.16}, {"pair": "Ni–Ni", "distance_Å": 5.54, "neighbours": 2, "spins": "parallel", "J_meV": -1.06}, {"pair": "Ni–Ni", "distance_Å": 5.54, "neighbours": 2, "spins": "parallel", "J_meV": -0.04}, {"pair": "Ni–Ni", "distance_Å": 5.75, "neighbours": 4, "spins": "opposed", "J_meV": -0.85}, {"pair": "Ni–Ni", "distance_Å": 6.28, "neighbours": 2, "spins": "opposed", "J_meV": 0.11}]}, "structure": {"cell": {"a": 7.071, "b": 8.534, "c": 7.778, "beta": 117.77}, "sites": [["Ni", "4a", 0, 0, 0], ["Mo", "4e", 0, 0.3193, 0.25], ["O", "4e", 0, 0.8806, 0.25], ["O", "8f", 0.1244, 0.2041, 0.1412], ["O", "8f", 0.202, 0.435, 0.4292], ["H", "8f", 0.1249, 0.1898, 0.8062]], "relaxed_in": "r²SCAN+U (U = 2.4 eV on Ni and 2.7 eV on Mo)", "starting_structure": "a calculated one from the Open Quantum Materials Database"}, "ground_state": {"method": "r²SCAN+U", "program": "dft", "energy_above_hull_meV_per_atom": 7, "magnetic_order": "antiferromagnetic"}, "notes_on_the_results": {"notes": ["They are fitted to E = −Σ J e·e over pairs of unit vectors, so a positive J favours parallel spins. There are 7 couplings, out to 7.7 Å, which take in those of longer bonds. Of the couplings, 2 are too small to tell from none, and taken as none. The fit has no separate term for one bond within that reach, at 7.66 Å, so its coupling is either missing or taken in by others. The fit misses the energies by 0.02 meV per spin, where those energies span 9.5 meV per spin.", "All of one atom's couplings add up to: Ni +7.32 meV. In such a sum each counts as positive where it favours this order. In the model, parallel spins lie 9.5 meV per spin above this order, with the structure held.", "Cooled in UppASD, the model ends in a spiral or canted state, 0.09 meV per spin below this order. That gain is 2.3% of the cooled state's energy. In that state the Ni–Ni pairs at 5.54 Å that are parallel in this order have a mean cosine of +0.42, and the Ni–Ni pairs at 5.75 Å that are opposed in this order have a mean cosine of −0.71.", "In a classical Monte Carlo (UppASD) the cooled state orders at 11 K, against 29 K in mean field. Since that state isn't the collinear order that was calculated, neither of its temperatures is given as a value."]}, "run_times": {"this_property": ["r²SCAN+U single point, 15 runs (spin-polarised): from 6 s (18 atoms, 48 k-points) to 33 s (36 atoms, 24 k-points) on 16 vCPUs, summing to 5.3 min.", "r²SCAN+U single point (18 atoms, 48 k-points, spin-polarised): 28 s on 4 vCPUs (Intel Xeon).", "UppASD, classical Heisenberg Monte Carlo temperature scan with the model's ground state (2 spins and 12 couplings per cell, supercells of some thousands of spins): 36 s on 16 vCPUs (AMD EPYC).", "Together these used 96 vCPU-minutes."]}}